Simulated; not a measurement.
{"formula": "Ba4Y2Cu6O13", "space_group": "Pmmm", "property": "altermagnetism and spin splitting", "method": {"name": "r²SCAN", "program": "dft", "known_error": "Its classing of a given order agreed with a second analysis for all 137 antiferromagnets in our tests, so it is as sure as the calculated order and structure."}, "notes": ["These values belong to the calculated collinear order, which may well not be the real one, and another order would have others.", "The remaining notes are on the crystal's structure and ground state.", "r²SCAN binds monovalent Cu in oxides too weakly against divalent Cu and the metal, by about 0.1 eV for each Cu atom in our test against measurement. So it makes Cu₂O unstable against CuO and Cu, though the real one is stable.", "Without a U, r²SCAN can turn an insulating oxide or halide with moments into a metal.", "r²SCAN can give a metal moments that are too large, or that the real one lacks, and can choose the wrong order."], "caution": "The crystal's structure or ground state is in some doubt; see the notes after the results.", "values": {"is_altermagnet": false, "largest_spin_moment_within_a_sphere_μB": 0.47}, "structure": {"cell": {"a": 3.867, "b": 7.659, "c": 11.747}, "sites": [["Ba", "4u", 0, 0.2436, 0.3119], ["Y", "2m", 0, 0.251, 0], ["Cu", "1d", 0.5, 0, 0.5], ["Cu", "1h", 0.5, 0.5, 0.5], ["Cu", "2s", 0.5, 0, 0.1399], ["Cu", "2t", 0.5, 0.5, 0.1404], ["O", "1c", 0, 0, 0.5], ["O", "2q", 0, 0, 0.122], ["O", "2r", 0, 0.5, 0.1218], ["O", "2s", 0.5, 0, 0.3413], ["O", "2t", 0.5, 0.5, 0.3491], ["O", "4v", 0.5, 0.2501, 0.1215]], "relaxed_in": "r²SCAN", "starting_structure": "a calculated one from the Materials Project"}, "ground_state": {"method": "r²SCAN", "program": "dft", "energy_above_hull_meV_per_atom": 4, "magnetic_order": "antiferromagnetic"}, "notes_on_the_results": {"notes": ["In the calculated order, spins are parallel out to 3.30 Å, and opposed in all of the Cu3–Cu4 pairs at 3.83 Å and in all of the Cu3–Cu3 pairs at 3.87 Å. An element's sites are numbered as they come in the structure. The real crystal's pattern can be another.", "It isn't an altermagnet, since a translation takes one spin's atoms to the other's, which makes the two spins' bands the same at every k-point. None of the orders that were searched is one.", "The remaining notes are on the crystal's structure and ground state.", "Learned potentials relaxed some other structures of this formula and put them higher, and DFT didn't calculate them, so one may still be lower."]}}